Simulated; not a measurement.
{"formula": "C9H16Cl2NO8Pr", "space_group": "P-1", "property": "orbital make-up of the electronic states", "method": {"name": "r²SCAN+rVV10, with Löwdin's projections of the states", "program": "our DFT code", "known_error": "In our tests on 61 crystals, our DFT code and VASP agreed within 0.05 eV on a centre and 1 point on a share nine times in ten, but another choice of orbitals often changes a share by 10 to 60% of itself, and typically moves a centre by 0.1 eV, or by 0.3 for an early metal's d and 0.7 for a metal's p."}, "notes": ["Our DFT code projects the states on free atoms' orbitals, made orthogonal by Löwdin's method, and our own script averages over energy, so counts and shares are approximate.", "A shell's centre is the mean energy of the middle 80% of its filled states, over all its element's atoms, and its marks are the means around their 10% and 90% points. Its count includes its share of the bonds, so a formally empty shell has one too.", "Energies are from the valence-band top, and states are counted down to −12 eV. A shell may have gaps between its marks, so its centre is a mean and needn't be a level. Weight in a distant band can pull a mark far out, and the centre too.", "The shares of the highest filled and the lowest empty state are means over any states that are degenerate with them. Those within 0.3 eV can differ, since a flatter band nearby can outweigh that state.", "The rest of the states lies in shells that aren't named, such as most elements' outer s, or in no orbital, as between the atoms. Most metals' empty p shells aren't projected on, so their neighbours' counts and shares take in part of that weight.", "The d shell of Pr is wide enough to take in part of the neighbours' states, so its weight in the filled states can be too high.", "The remaining notes are on the crystal's structure and ground state.", "Pr is calculated as trivalent, with its 4f electrons held in the core, so their moment and levels are left out. Its PAW file is pslibrary's, regenerated with an added f projector that was set by agreement with VASP.", "Pr's filled 4f level can really lie above the anions' bands, and narrow the gap greatly.", "The gap in r²SCAN+rVV10 is usually too narrow, unless a real 4f level lies inside it."], "caution": "Some of these results are doubtful; see the notes after them.", "structure": {"cell": {"a": 7.085, "b": 9.849, "c": 12.046, "alpha": 98.24, "beta": 104, "gamma": 110.04}, "sites": [["N", "2i", 0.1924, 0.4025, 0.298], ["H", "2i", 0.0485, 0.7844, 0.1252], ["H", "2i", 0.1507, 0.2198, 0.3715], ["H", "2i", 0.1376, 0.1249, 0.6584], ["H", "2i", 0.1597, 0.8639, 0.26], ["H", "2i", 0.1906, 0.3902, 0.125], ["H", "2i", 0.2124, 0.3687, 0.5719], ["H", "2i", 0.2134, 0.1198, 0.2158], ["H", "2i", 0.2329, 0.5907, 0.2335], ["H", "2i", 0.2556, 0.2851, 0.7426], ["H", "2i", 0.2865, 0.6404, 0.602], ["H", "2i", 0.303, 0.7549, 0.4297], ["H", "2i", 0.3197, 0.5674, -0.0067], ["H", "2i", 0.3194, 0.9592, 0.5992], ["H", "2i", 0.4419, 0.2829, 0.2406], ["H", "2i", 0.4926, 0.5664, 0.1028], ["H", "2i", 0.4608, 0.0431, 0.3603], ["Pr", "2i", 0.4816, 0.1094, 0.8694], ["C", "2i", 0.0874, 0.7897, 0.8744], ["C", "2i", 0.1497, 0.3118, 0.1787], ["C", "2i", 0.1848, 0.3379, 0.3894], ["C", "2i", 0.2195, 0.422, 0.4996], ["C", "2i", 0.2331, 0.5491, 0.3119], ["C", "2i", 0.2627, 0.5736, 0.5161], ["C", "2i", 0.2802, 0.2173, 0.1827], ["C", "2i", 0.2712, 0.6376, 0.4211], ["C", "2i", 0.3027, 0.1645, 0.0646], ["O", "2i", 0.156, 0.8887, 0.8225], ["O", "2i", 0.1844, 0.7667, 0.966], ["O", "2i", 0.1829, 0.8229, 0.188], ["O", "2i", 0.2317, 0.2018, 0.9738], ["O", "2i", 0.2747, 0.1925, 0.7152], ["O", "2i", 0.3861, 0.6085, 0.079], ["O", "2i", 0.4095, 0.083, 0.0638], ["O", "2i", 0.4166, 0.9478, 0.6669], ["Cl", "2i", 0.1974, 0.9955, 0.4268], ["Cl", "2i", 0.2607, 0.491, 0.8056]], "relaxed_in": "r²SCAN+rVV10", "starting_structure": "a measured one from the Crystallography Open Database"}, "values": {"filled_shells": {"N 2p": {"electrons_per_atom": 3.1, "centre_eV": -6.43, "lower_mark_eV": -11.4, "upper_mark_eV": -2.3}, "H 1s": {"electrons_per_atom": 0.5, "centre_eV": -5.8, "lower_mark_eV": -8.7, "upper_mark_eV": -3.1}, "Pr 5d": {"electrons_per_atom": 1.1, "centre_eV": -3.69, "lower_mark_eV": -7.0, "upper_mark_eV": -0.9}, "C 2p": {"electrons_per_atom": 2.6, "centre_eV": -4.97, "lower_mark_eV": -9.3, "upper_mark_eV": -1.4}, "O 2p": {"electrons_per_atom": 4.8, "centre_eV": -3.37, "lower_mark_eV": -7.2, "upper_mark_eV": -0.6}, "Cl 3p": {"electrons_per_atom": 5.6, "centre_eV": -0.55, "lower_mark_eV": -1.6, "upper_mark_eV": -0.2}}, "shares_within_0.3_eV_of_the_valence_band_top_percent": {"Cl 3p": 61, "O 2p": 27, "C 2p": 8, "H 1s": 1, "N 2p": 1, "the rest": 2}, "shares_within_0.3_eV_of_the_conduction_band_bottom_percent": {"C 2p": 73, "N 2p": 20, "O 2p": 2, "the rest": 4}, "shares_of_the_highest_filled_state_percent": {"O 2p": 42, "Cl 3p": 39, "C 2p": 13, "H 1s": 1, "N 2p": 1, "Pr 5d": 1, "the rest": 2}, "shares_of_the_lowest_empty_state_percent": {"C 2p": 72, "N 2p": 22, "O 2p": 1, "Cl 3p": 1, "the rest": 4}}, "ground_state": {"method": "r²SCAN+rVV10", "program": "our DFT code", "energy_above_hull_meV_per_atom": 125, "magnetic_order_without_4f_moments": "none"}, "notes_on_the_results": {"notes": ["What a shell has below the lowest energy that is counted, as in the 2s bands of N, O and F, is left out, so its count can be short. That limit may run through a band here, so the marks and centres of N 2p may depend on it."]}, "run_times": {"this_property": ["Our DFT code, r²SCAN+rVV10 single point with density of states (74 atoms, 36 k-points, 315-point k-mesh for the density of states): 5.2 min on 16 vCPUs (AMD EPYC)."]}}